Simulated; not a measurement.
{"formula": "RbYbI3", "space_group": "Pnma", "property": "refractive index and optical absorption", "method": {"name": "r²SCAN with spin–orbit coupling, by independent particles, with the shift that would give HSE06's gap without the coupling, and without excitons, local fields or phonons", "program": "dft", "known_error": "We have no test on compounds of ytterbium, and in our tests on 54 other crystals with direct gaps over 1.2 eV, it missed the refractive index measured below the gap by 3% on average."}, "notes": ["Each transition is smeared by 0.1 eV, which limits how well an onset is placed.", "HSE06 puts ytterbium's filled 4f levels too high, so a gap that starts from them is too narrow, and far too narrow with the coupling.", "The remaining notes are on the crystal's structure and ground state.", "r²SCAN binds trivalent Yb too weakly, by about 0.6 eV for each Yb atom beyond its usual error, and divalent YbCl₂ by 0.4, in our tests against measurement.", "r²SCAN puts ytterbium's filled 4f states too high, so the real gap may be much wider than r²SCAN's.", "The ground state's band edges weren't searched for again with spin–orbit coupling, so its gap with that may be too wide. The ground state's two gaps alone don't show whether spin–orbit coupling has inverted the bands.", "With spin–orbit coupling a gap in r²SCAN+rVV10 is usually too narrow, unless the bands are inverted, so it needn't be nearer the real one than the gap without."], "caution": "Some of these results are doubtful; see the notes after them.", "structure": {"cell": {"a": 10.351, "b": 4.579, "c": 16.996}, "sites": [["Rb", "4c", 0.0688, 0.25, 0.1756], ["Yb", "4c", 0.3359, 0.25, 0.9441], ["I", "4c", 0.2075, 0.25, 0.7837], ["I", "4c", 0.3369, 0.25, 0.5095], ["I", "4c", 0.4748, 0.25, 0.1078]], "relaxed_in": "r²SCAN+rVV10", "starting_structure": "a calculated one from the Materials Project"}, "values": {"refractive_index_at_long_wavelengths": 1.87, "electronic_permittivity": 3.51, "refractive_index_at_589_nm": 1.94, "refractive_index_at_589_nm_by_polarisation": {"along a": 1.92, "along b": 2.01, "along c": 1.9}, "birefringence_at_long_wavelengths": 0.052, "birefringence_at_589_nm": 0.107, "abbe_number": null, "onset_of_direct_absorption_at_1_per_μm_eV": 2.61, "onset_above_band_gap_eV": 0.0, "onset_of_direct_absorption_at_10_per_μm_eV": 3.33, "direct_absorption_at_589_nm_per_μm": 0, "efficiency_of_an_ideal_solar_cell_0.5_μm_thick_by_direct_absorption_percent": 10.1}, "ground_state": {"method": "r²SCAN+rVV10", "program": "dft", "energy_above_hull_meV_per_atom": 0, "magnetic_order": "none"}, "notes_on_the_results": {"notes": ["The shift to HSE06's gap, of 2.21 eV, is probably set by d or f levels. It would then be false for the other transitions, and this spectrum far from the real one.", "Every transition is moved up by 2.21 eV, which without the coupling would make the least direct gap 3.13 eV, as in HSE06. The coupling narrows r²SCAN's least direct gap by 0.53 eV, to 0.40 eV, which the shift makes 2.61 eV. It narrows r²SCAN's band gap by 0.53 eV, and the same change turns the 3.13 eV in HSE06 into 2.61 eV.", "Some polarisation reaches 1 per μm at 2.61 eV, and at 3.11 eV all of them do, a spread of 0.50 eV. By axis, it is first reached at 2.65 eV along a, 2.61 eV along b and 3.11 eV along c.", "Up to 10 eV, the mean ε₂, smoothed by 0.1 eV, has peaks of 0.59 at 2.8 eV, 1.1 at 3.4 eV and 0.66 at 4.7 eV.", "The mean index rises by 0.1259 from 656 to 486 nm, for an Abbe number of 7.5, which doesn't count, since the crystal absorbs at or near those wavelengths.", "Sunlight (AM1.5G) offers 5.0 mA/cm² above the band gap of 2.61 eV, of which a film 500 nm thick on a mirror, with no reflection at its front, absorbs 4.8. With only the radiative loss of a perfect absorber with that gap, a film's efficiency would be 10.1%. That is as uncertain as the absorption near the edge.", "Without the coupling, by the same functional and shift, absorption would reach 1 per μm at 3.16 eV, which is 0.03 eV above its band gap of 3.13 eV; the spread between polarisations would be 0.48 eV; the index at 589 nm would be 1.90; the Abbe number would be 21.1; a film's efficiency would be 3.0%.", "The shift exceeds the unshifted direct gap with the coupling, so the strength of the absorption near the edge is uncertain. r²SCAN misplaces the f levels of Yb, so the transitions from or to them are unreliable."]}, "run_times": {"this_property": ["r²SCAN single point, 2 runs (20 atoms): 19 s (16 k-points) and 36 s (48 k-points) on 4 vCPUs (AMD EPYC).", "r²SCAN single point with band energies (20 atoms, 36 k-points, bands at 52 k-points): 23 s on 16 vCPUs (AMD EPYC).", "r²SCAN single point with band energies (20 atoms, 36 k-points, bands at 4 k-points): 31 s on 4 vCPUs (AMD EPYC).", "HSE06 single point with band energies (20 atoms, 10 k-points, bands at 6 k-points): 6.9 min on 32 vCPUs (Intel Xeon).", "r²SCAN+SOC single point with band energies (20 atoms, 20 k-points, with a search for the band edges over many further k-points): 40 s on 16 vCPUs (AMD EPYC).", "r²SCAN+SOC single point with independent-particle optics (20 atoms, 32 k-points, 256-point k-mesh for the optics, 308 empty bands): 3.1 h on 32 vCPUs (Intel Xeon).", "r²SCAN single point with independent-particle optics (20 atoms, 32 k-points, 256-point k-mesh for the optics, 322 bands): 77 s on 16 vCPUs (AMD EPYC).", "r²SCAN single point with independent-particle optics (20 atoms, 48 k-points, 24-point k-mesh for the optics, 322 bands, k·p interpolation between the k-points): 5.0 min on 4 vCPUs (AMD EPYC).", "Together these used 105 vCPU-hours."]}}